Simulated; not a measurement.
{"formula": "Sr8MgPt2", "space_group": "C2/m", "property": "relaxed structure and formation energy", "method": {"name": "r²SCAN", "program": "our DFT code", "known_error": "On alloys and other crystals with few anions or none in our tests, it missed measured formation enthalpies by 0.05 eV per atom and volumes by 1.5% on average. Its competing phases and elements may have used any of our builds. Put on one zero, their energies agreed within 0.13 meV per atom in nine of ten, but about one magnetic run in fifty ended in another state."}, "notes": ["A learned potential took the relaxation's first steps, and DFT finished it. No distortion of lower symmetry was looked for, except any that an order of spins or orbitals brings, so the crystal may be unstable against one.", "The values with spin–orbit coupling rest on a further run, with no atom moved. All the others leave it out. In our tests on six compounds, our DFT code and VASP differed by 0.01 eV per atom on average in the coupling's effect on the formation energy.", "The hull is built from a list of measured and predicted phases of these elements, in the same method. Most of those were relaxed by a learned potential and then loosely by DFT, which in a few left the potential's cell as it was.", "In our tests the cohesive energies of 22 transition metals missed by 0.4 eV per atom on average, and a compound carries its elements' errors in proportion.", "The states at the Fermi level are averaged over about 0.1 eV.", "A label such as Sr1 counts that element's sites, in the structure's order.", "The formation energy is relative to fcc Sr (ferromagnetic in r²SCAN, unlike the real metal; the moments lower that metal by about 8 meV per Sr atom), hcp Mg and fcc Pt.", "Our list of phases has no other structure of this formula, so none was compared."], "caution": "Some of these results are doubtful; see the notes after them.", "values": {"formation_energy_eV_per_atom": -0.356, "energy_above_hull_meV_per_atom": 87, "cohesive_energy_eV_per_atom": 2.85, "band_gap_eV": 0.0, "states_at_fermi_level_per_eV_per_atom": 0.87, "unenhanced_sommerfeld_coefficient_mJ_per_K2_per_mol_of_atoms": 2.04, "density_g_per_cm3": 4.31, "volume_Å3_per_atom": 39.04, "magnetic_order": "none", "formation_energy_with_spin_orbit_eV_per_atom": -0.337, "band_gap_with_spin_orbit_eV": 0.0, "states_at_fermi_level_with_spin_orbit_per_eV_per_atom": 0.88, "dimensions_of_bonding": 3, "is_polar": false, "nearest_neighbours_Å": {"Sr–Pt": 3.17, "Sr–Mg": 3.63}, "neighbours": {"Sr1": "2 Pt at 3.25 Å (148° apart), 1 Mg at 3.63 Å and 8 Sr at 3.88 to 4.11 Å", "Sr2": "2 Pt at 3.27 Å (109° apart), 1 Mg at 3.73 Å and 6 Sr at 3.77 to 4.05 Å", "Sr3": "2 Pt at 3.17 and 3.20 Å (110° apart), 7 Sr at 3.65 to 4.11 Å and 2 Mg at 4.03 and 4.24 Å", "Mg": "12 Sr at 3.63 to 4.24 Å [cuboctahedron]", "Pt": "8 Sr at 3.17 to 3.27 Å [square antiprism]"}, "lowest_mixture_of_other_formulas": [{"formula": "Sr6Pt", "space_group": "Pnma", "share_of_atoms": 0.477, "formation_energy_eV_per_atom": -0.349, "structure_is_from": "Alexandria"}, {"formula": "Sr4Pt", "space_group": "Cmce", "share_of_atoms": 0.341, "formation_energy_eV_per_atom": -0.469, "structure_is_from": "Alexandria"}, {"formula": "SrMg2Pt", "space_group": "Cmcm", "share_of_atoms": 0.182, "formation_energy_eV_per_atom": -0.644, "structure_is_by_analogy": true}], "energy_above_that_mixture_meV_per_atom": 87}, "structure": {"cell": {"a": 9.77, "b": 14.376, "c": 6.244, "beta": 101.67}, "sites": [["Sr", "4g", 0, 0.2524, 0], ["Sr", "4i", 0.3848, 0, 0.2165], ["Sr", "8j", 0.1952, 0.1365, 0.5834], ["Mg", "2a", 0, 0, 0], ["Pt", "4h", 0, 0.3146, 0.5]], "relaxed_in": "r²SCAN", "before_relaxation": {"source": "a calculated one from the Alexandria database", "space_group": "C2/m", "cell": {"a": 9.781, "b": 14.416, "c": 6.264, "beta": 102.16}, "sites": [["Sr", "4g", 0, 0.2507, 0], ["Sr", "4i", 0.386, 0, 0.2137], ["Sr", "8j", 0.1966, 0.1356, 0.5832], ["Mg", "2a", 0, 0, 0], ["Pt", "4h", 0, 0.3143, 0.5]]}}, "notes_on_the_results": {"notes": ["In a separate calculation of its elastic constants at 0 K, a strain lowered the structure's energy, so it came out mechanically unstable. These values are for it undistorted.", "The relaxation ended with a net 0.27 μB in its cell of 11 atoms, which counts as only a trace, so the final run had no spin."]}, "run_times": {"relaxation_and_ground_state": ["The learned potential PET-MAD, first guess at the structure, which DFT may not use (11 atoms): 17 s on 4 vCPUs (AMD EPYC).", "Our DFT code, r²SCAN single point, 2 runs (11 atoms): 9 s (80 k-points, light settings) and 40 s (24 k-points, spin-polarised) on 4 vCPUs (AMD EPYC).", "Our DFT code, r²SCAN single point (11 atoms, 80 k-points, spin-polarised, light settings): 10 s on 16 vCPUs (AMD EPYC).", "Our DFT code, r²SCAN relaxation, 3 runs (11 atoms): from 19 s (216 k-points, 3 steps) to 58 s (96 k-points, spin-polarised, 5 steps) on 16 vCPUs, summing to 2.0 min.", "Our DFT code, r²SCAN single point with band energies (11 atoms, 120 k-points, bands at 180 k-points): 32 s on 16 vCPUs (Intel Xeon).", "Our DFT code, r²SCAN single point with density of states (11 atoms, 54 k-points, 432-point k-mesh for the density of states): 13 s on 16 vCPUs (Intel Xeon).", "Our DFT code, r²SCAN+SOC single point with density of states (11 atoms, 54 k-points, 432-point k-mesh for the density of states): 55 s on 16 vCPUs (Intel Xeon).", "Together these used 66 vCPU-minutes."]}}